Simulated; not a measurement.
{"material": "amorphous SiO₂/largely crystalline HfO₂ with an oxide layer of 75% In and 25% Lu", "family": "dipole layers between amorphous silica and largely crystalline hafnia", "design": {"dopant": "In", "codopant": "Lu", "share": 25}, "added_cations_1e14_per_cm2": {"In": 5.44, "Lu": 1.81}, "method": "Learned potentials made this structure. NEP89 quenched the two films, and PET-MAD relaxed them, and then, with every mass set to 25 u, melted the middle of the stack at 5000 K, held it at 3200 K for 4.5 ps, cooled it to 1400 K in 9 ps and then to 100 K, and relaxed it. r²SCAN at 500 eV (PAW, Γ point, dipole correction) then relaxed it for up to 12 steps, towards 0.12 eV/Å. Atoms tagged 0 stayed where the potentials put them, and those tagged 2 moved as one body. The undoped stacks' and crystalline oxides' values were calculated beforehand in the DFT code, with the same PAW files. A threshold shift is the vacuum step of a blank, which is the same stack with a layer of HfO₂, less this stack's.", "check_against_measurements": "This method missed its check: for six elements, differences between mean shifts were 0.32 V off, where 0.25 was allowed and predicting no change gives 0.44. That supports a large change's direction, and not its size. The other quantities are unchecked. No measured shift was compared for In. No measured shift was compared for Lu.", "limits": "There is no silicon channel, gate metal or fixed charge, and the layer was put at the interface by hand. The potentials have no explicit long-range electrostatics. PET-MAD's energies favour large dipoles more than r²SCAN's do, so it probably exaggerates differences between layers. The slab's free faces can set its gap. The melt's height is fixed by an assumed volume for each oxide, which the added thickness mostly repeats.", "note": "This is one small glass. Its step scatters from glass to glass by 0.6 to 1.2 V, depending on the layer, so only the mean of many is a prediction. A state's shares are as the DFT code divides it among the atoms, and another division would give other shares.", "zero_of_the_shifts": "The blank only adds HfO₂ to HfO₂, which should shift nothing, yet its vacuum step lies 0.26 ± 0.05 V from that of the stack with no layer, for an unknown cause. So the zero of these shifts is unsure by about that much, and those from the blank were mostly more negative than the measured ones. This layer's mean shift is negative from the blank and positive from the stack with no layer, so the calculation doesn't show which way it moves a threshold.", "threshold_shift_of_all_cells_V": {"mean": -0.205, "standard_error": 0.072, "cells": 127, "mean_from_the_stack_with_no_layer": 0.057}, "r2SCAN": {"vacuum_step_hafnia_less_silica_eV": -1.362, "slab_gap_eV": 3.176, "highest_filled_state_shares": {"Si": 0.0, "O": 0.93, "Hf": 0.02, "In": 0.02, "Lu": 0.03}, "lowest_empty_state_shares": {"Si": 0.02, "O": 0.56, "Hf": 0.04, "In": 0.38, "Lu": 0.01}, "threshold_shift_V": -0.011, "largest_force_left_eV_per_angstrom": 0.035, "dopants": {"In": {"effective_coordination_number": 4.79, "oxygen_bond_angstrom": 2.12, "share_of_its_oxygens_on_Si": 0.23, "share_of_its_oxygens_on_Hf": 0.77}, "Lu": {"effective_coordination_number": 4.85, "oxygen_bond_angstrom": 2.179, "share_of_its_oxygens_on_Si": 0.3, "share_of_its_oxygens_on_Hf": 0.7}}, "Si_O_Si_bridges": 44, "oxygens_on_one_Si": 8, "O_O_bonds": 0}, "structure_from_the_learned_potentials": {"cell_angstrom": [10.5, 10.5, 29.0], "elements": "Si Si Si O Si O Si O O O O Si Si Si Si O O Si O Si Si O O Si O Si O O Si O O Si O Si O Si Si O Si Si Si O O O O O O O O Si O O O O Si O O O O O O O O O O O O O O O O O O Hf Hf O O O O O O O O O Hf O O O O O O O O Hf O O O Hf O Hf O O Hf O Hf Hf Hf O O O Hf O O Hf Hf O O Hf O O Hf Hf O O O Hf Hf O O Hf Hf O Hf O O O O Hf Hf O O Hf O O O In In Lu O O O O In O In O O O Lu In O O In O", "tags": "10111100011101110101110110100110100001000111000001010100100100000101011121111211211122212221211122121122112222222211222211212111121121211212122111111111111111111111", "positions_angstrom": [[3.16, 7.262, 11.151], [4.583, 10.281, 6.136], [5.722, 5.95, 11.04], [0.898, 0.118, 11.263], [8.488, 5.182, 11.187], [8.19, 3.967, 10.122], [7.96, 3.932, 8.521], [3.571, 0.845, 5.378], [2.392, 4.998, 7.64], [3.955, 2.49, 13.591], [5.939, 6.838, 9.702], [9.948, 5.86, 15.41], [2.43, 1.911, 5.895], [4.627, 1.179, 12.772], [4.601, 3.041, 10.481], [2.998, 0.758, 9.873], [4.439, 0.126, 7.739], [2.727, 3.282, 12.768], [9.932, 1.533, 7.394], [1.974, 6.232, 13.654], [9.847, 10.214, 10.826], [4.563, 6.76, 11.859], [4.771, 2.489, 8.916], [2.472, 10.345, 11.082], [5.295, 4.466, 10.58], [3.667, 1.329, 8.54], [3.123, 6.448, 9.754], [2.744, 3.464, 5.466], [8.448, 7.494, 6.692], [7.89, 9.93, 15.522], [3.166, 0.353, 12.5], [3.612, 7.319, 6.423], [1.068, 9.598, 15.407], [7.721, 10.218, 5.954], [0.664, 5.128, 5.774], [2.115, 6.365, 8.471], [6.062, 6.389, 8.161], [2.59, 4.726, 13.467], [2.249, 4.91, 6.015], [8.604, 1.15, 8.248], [9.87, 1.815, 5.79], [3.122, 3.316, 11.183], [10.127, 8.746, 10.211], [8.885, 6.47, 10.291], [9.361, 3.34, 5.453], [0.924, 1.578, 5.325], [7.606, 2.42, 8.063], [9.434, 7.773, 7.97], [8.337, 8.736, 5.652], [9.897, 7.363, 9.44], [4.711, 6.505, 7.301], [5.216, 1.849, 11.399], [7.852, 10.403, 7.567], [8.955, 10.265, 12.132], [9.651, 4.77, 6.196], [9.295, 4.494, 7.769], [0.698, 6.449, 9.199], [6.132, 10.405, 5.609], [3.072, 6.178, 5.366], [0.466, 6.229, 14.202], [4.128, 8.732, 5.836], [7.008, 7.414, 7.386], [8.808, 6.131, 5.862], [6.715, 4.896, 8.151], [2.352, 7.602, 7.432], [9.591, 4.707, 12.217], [8.712, 0.802, 5.211], [3.001, 8.842, 10.833], [2.51, 1.845, 7.522], [9.159, 0.723, 9.715], [7.077, 5.698, 11.891], [1.97, 6.931, 12.195], [8.616, 1.696, 23.716], [3.336, 6.996, 19.355], [5.822, 10.313, 19.52], [2.945, 6.963, 14.711], [10.483, 3.65, 18.206], [8.585, 3.447, 21.761], [2.093, 1.972, 19.567], [0.246, 6.312, 16.798], [0.931, 8.682, 23.789], [4.22, 8.854, 20.006], [6.964, 3.811, 19.314], [9.786, 8.593, 20.262], [4.74, 5.184, 22.246], [8.619, 8.688, 23.725], [8.583, 10.435, 21.769], [1.956, 2.081, 16.03], [5.86, 3.438, 21.949], [3.37, 1.689, 23.728], [8.588, 6.946, 21.76], [4.691, 1.516, 20.189], [0.615, 6.94, 21.96], [3.448, 3.345, 19.681], [4.35, 3.436, 17.907], [9.514, 5.315, 19.951], [3.371, 8.679, 23.716], [7.329, 6.937, 23.342], [6.931, 8.765, 20.116], [9.995, 5.192, 22.247], [7.536, 0.808, 19.102], [9.002, 8.444, 17.997], [7.324, 3.442, 23.342], [3.336, 6.918, 21.768], [8.217, 7.407, 19.682], [2.73, 0.147, 19.643], [9.996, 8.687, 22.259], [3.33, 10.441, 21.771], [3.331, 3.428, 21.762], [3.369, 5.175, 23.722], [9.996, 1.69, 22.254], [0.929, 1.69, 23.784], [0.926, 5.19, 23.78], [7.327, 10.439, 23.35], [1.67, 0.686, 14.55], [2.97, 8.452, 17.532], [0.608, 3.44, 21.963], [2.08, 10.436, 23.359], [6.18, 8.685, 23.773], [0.609, 10.437, 21.976], [8.815, 3.318, 19.43], [5.802, 4.989, 18.275], [6.174, 5.188, 23.771], [8.527, 6.573, 15.334], [8.616, 5.196, 23.712], [0.557, 5.512, 18.652], [4.352, 9.389, 16.56], [6.104, 1.816, 16.06], [7.148, 6.5, 18.203], [2.079, 6.932, 23.352], [9.493, 10.388, 19.396], [9.821, 1.716, 20.162], [4.739, 1.689, 22.252], [4.024, 0.363, 18.075], [6.177, 1.695, 23.775], [1.396, 7.294, 19.075], [8.307, 2.728, 17.195], [4.747, 8.683, 22.249], [7.563, 0.738, 17.004], [5.855, 10.439, 21.965], [1.016, 10.042, 18.933], [2.08, 3.436, 23.35], [5.861, 6.934, 21.951], [4.689, 5.259, 20.06], [10.182, 1.415, 14.686], [9.899, 3.129, 13.429], [4.044, 1.998, 16.456], [0.78, 8.629, 17.254], [9.703, 4.22, 15.331], [4.239, 6.266, 17.732], [5.581, 8.004, 15.697], [5.748, 0.286, 13.39], [7.563, 8.002, 16.453], [1.38, 2.439, 13.033], [10.414, 2.326, 16.614], [3.624, 0.222, 15.297], [5.939, 4.838, 16.121], [7.868, 2.598, 13.746], [7.798, 0.449, 13.676], [4.545, 6.243, 15.624], [6.173, 9.725, 17.579], [2.268, 4.962, 19.419], [7.371, 3.559, 15.462], [9.611, 0.51, 17.47]]}, "structure_after_r2SCAN": {"cell_angstrom": [10.5, 10.5, 29.0], "elements": "Si Si Si O Si O Si O O O O Si Si Si Si O O Si O Si Si O O Si O Si O O Si O O Si O Si O Si Si O Si Si Si O O O O O O O O Si O O O O Si O O O O O O O O O O O O O O O O O O Hf Hf O O O O O O O O O Hf O O O O O O O O Hf O O O Hf O Hf O O Hf O Hf Hf Hf O O O Hf O O Hf Hf O O Hf O O Hf Hf O O O Hf Hf O O Hf Hf O Hf O O O O Hf Hf O O Hf O O O In In Lu O O O O In O In O O O Lu In O O In O", "tags": "10111100011101110101110110100110100001000111000001010100100100000101011121111211211122212221211122121122112222222211222211212111121121211212122111111111111111111111", "positions_angstrom": [[3.175, 7.265, 11.134], [4.583, 10.281, 6.136], [5.731, 5.956, 11.036], [0.918, 0.107, 11.256], [8.488, 5.198, 11.163], [8.187, 3.966, 10.121], [7.96, 3.932, 8.521], [3.571, 0.845, 5.378], [2.392, 4.998, 7.64], [3.931, 2.533, 13.563], [5.942, 6.846, 9.7], [9.895, 5.971, 15.343], [2.43, 1.911, 5.895], [4.622, 1.214, 12.778], [4.602, 3.055, 10.472], [3.011, 0.759, 9.875], [4.439, 0.126, 7.739], [2.71, 3.321, 12.733], [9.932, 1.533, 7.394], [1.942, 6.267, 13.607], [9.868, 10.222, 10.814], [4.566, 6.756, 11.857], [4.771, 2.489, 8.916], [2.493, 10.347, 11.083], [5.312, 4.47, 10.578], [3.667, 1.329, 8.54], [3.138, 6.458, 9.737], [2.744, 3.464, 5.466], [8.448, 7.494, 6.692], [7.857, 10.018, 15.503], [3.172, 0.373, 12.499], [3.612, 7.319, 6.423], [1.035, 9.686, 15.345], [7.721, 10.218, 5.954], [0.664, 5.128, 5.774], [2.115, 6.365, 8.471], [6.062, 6.389, 8.161], [2.562, 4.757, 13.45], [2.249, 4.91, 6.015], [8.604, 1.15, 8.248], [9.87, 1.815, 5.79], [3.118, 3.35, 11.154], [10.126, 8.744, 10.219], [8.853, 6.478, 10.247], [9.361, 3.34, 5.453], [0.924, 1.578, 5.325], [7.606, 2.42, 8.063], [9.434, 7.773, 7.97], [8.337, 8.736, 5.652], [9.898, 7.368, 9.438], [4.711, 6.505, 7.301], [5.209, 1.867, 11.398], [7.852, 10.403, 7.567], [8.978, 10.304, 12.119], [9.651, 4.77, 6.196], [9.295, 4.494, 7.769], [0.702, 6.455, 9.206], [6.132, 10.405, 5.609], [3.072, 6.178, 5.366], [0.429, 6.286, 14.137], [4.128, 8.732, 5.836], [7.008, 7.414, 7.386], [8.808, 6.131, 5.862], [6.715, 4.896, 8.151], [2.352, 7.602, 7.432], [9.629, 4.752, 12.164], [8.712, 0.802, 5.211], [3.042, 8.852, 10.839], [2.51, 1.845, 7.522], [9.184, 0.726, 9.704], [7.088, 5.711, 11.886], [1.954, 6.931, 12.136], [8.44, 1.867, 23.681], [3.208, 7.152, 19.276], [5.728, 10.452, 19.483], [2.893, 7.025, 14.656], [10.395, 3.813, 18.168], [8.41, 3.618, 21.726], [1.988, 2.123, 19.484], [0.171, 6.456, 16.728], [0.756, 8.853, 23.754], [4.083, 9.019, 19.978], [6.851, 3.923, 19.249], [9.636, 8.759, 20.229], [4.564, 5.355, 22.21], [8.444, 8.859, 23.69], [8.407, 10.606, 21.734], [1.916, 2.178, 16.0], [5.684, 3.608, 21.914], [3.194, 1.86, 23.692], [8.413, 7.117, 21.725], [4.552, 1.667, 20.15], [0.44, 7.111, 21.925], [3.318, 3.507, 19.636], [4.249, 3.578, 17.872], [9.377, 5.487, 19.898], [3.196, 8.85, 23.681], [7.154, 7.108, 23.307], [6.773, 8.873, 20.076], [9.82, 5.363, 22.212], [7.461, 0.893, 19.054], [8.908, 8.575, 17.957], [7.149, 3.613, 23.307], [3.161, 7.089, 21.732], [8.1, 7.556, 19.641], [2.655, 0.302, 19.597], [9.82, 8.858, 22.223], [3.155, 10.612, 21.736], [3.156, 3.599, 21.727], [3.194, 5.346, 23.687], [9.821, 1.861, 22.219], [0.753, 1.861, 23.749], [0.751, 5.361, 23.744], [7.152, 10.61, 23.315], [1.648, 0.776, 14.509], [2.875, 8.581, 17.508], [0.432, 3.611, 21.928], [1.905, 10.606, 23.324], [6.005, 8.856, 23.738], [0.434, 10.608, 21.941], [8.709, 3.476, 19.363], [5.7, 5.124, 18.236], [5.999, 5.359, 23.736], [8.477, 6.689, 15.244], [8.441, 5.367, 23.677], [0.429, 5.683, 18.599], [4.279, 9.484, 16.525], [6.068, 1.934, 16.053], [7.069, 6.626, 18.147], [1.904, 7.102, 23.317], [9.446, 10.554, 19.368], [9.7, 1.891, 20.125], [4.564, 1.86, 22.216], [3.953, 0.488, 18.029], [6.002, 1.866, 23.74], [1.263, 7.453, 19.037], [8.265, 2.827, 17.181], [4.572, 8.854, 22.214], [7.506, 0.828, 16.973], [5.679, 10.61, 21.93], [0.941, 10.172, 18.917], [1.904, 3.607, 23.315], [5.686, 7.105, 21.916], [4.573, 5.42, 20.014], [10.153, 1.515, 14.676], [9.882, 3.207, 13.416], [4.006, 2.106, 16.439], [0.668, 8.781, 17.214], [9.653, 4.331, 15.301], [4.158, 6.414, 17.673], [5.514, 8.111, 15.658], [5.756, 0.35, 13.413], [7.498, 8.085, 16.398], [1.361, 2.479, 12.991], [10.39, 2.442, 16.606], [3.581, 0.33, 15.268], [5.891, 4.939, 16.091], [7.842, 2.684, 13.725], [7.829, 0.528, 13.652], [4.5, 6.34, 15.577], [6.081, 9.846, 17.54], [2.162, 5.127, 19.305], [7.337, 3.656, 15.444], [9.574, 0.622, 17.428]]}, "run_times": ["melt and quench of 2 cells with the learned potential PET-MAD, 64 runs (164 atoms): 2,206 to 5,253 s each on 4 vCPUs (AMD EPYC, Intel Xeon).", "r²SCAN relaxation, 128 runs (164 atoms): 121 to 874 s each on 16 vCPUs (AMD EPYC, Intel Xeon).", "HSE06 single point, 4 runs (164 atoms): 380 to 559 s each on 16 vCPUs (AMD EPYC)."]}